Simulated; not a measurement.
{"formula": "Al2WO6", "space_group": "P-31m", "property": "electronic permittivity and Born charges", "method": {"name": "HSE06 perturbation theory, with the ions held, on the structure from r²SCAN", "program": "dft", "known_error": "In our tests of HSE06 on 19 crystals without moments, the electronic permittivity was typically 2% from the measured one, and at worst 35% too low."}, "notes": ["The indices and the reflectance, at normal incidence, hold well below the gap and above the vibrations, and the polarisability is by Clausius and Mossotti's relation. A single permittivity is a mean over directions, and the single index and the reflectance follow from the mean electronic permittivity. The principal indices are listed lowest first, and the birefringence is their spread.", "Tensors have x along a and y in the plane of a and b, and a Born tensor is that of the atom at its site's listed position, with a row for each direction of the field.", "The structure's stability wasn't tested in HSE06.", "The values leave out spin–orbit coupling.", "The remaining notes are on the crystal's structure and ground state.", "The gap in r²SCAN is typically 20 to 30% too narrow, by our tests."], "values": {"electronic_permittivity": 4.56, "refractive_index": 2.14, "principal_refractive_indices": [2.096, 2.096, 2.213], "birefringence": 0.117, "reflectance_below_the_gap": 0.131, "electronic_polarisability_Å3_per_formula_unit": 10.8, "electronic_permittivity_tensor": [[4.39, 0, 0], [0, 4.39, 0], [0, 0, 4.9]], "born_charges_e": [{"site": "Al", "mean": 3.82, "tensor": [[3.67, 0, 0], [0, 3.67, 0], [0, 0, 4.13]]}, {"site": "W", "mean": 7.43, "tensor": [[7.27, 0, 0], [0, 7.27, 0], [0, 0, 7.75]]}, {"site": "O", "mean": -2.51, "tensor": [[-3.29, 0, 1.46], [0, -1.59, 0], [1.62, 0, -2.67]]}]}, "structure": {"cell": {"a": 4.755, "c": 4.274}, "sites": [["Al", "2c", "1/3", "2/3", 0], ["W", "1b", 0, 0, 0.5], ["O", "6k", 0.331, 0, 0.2405]], "relaxed_in": "r²SCAN", "starting_structure": "a calculated one, made by putting other elements into a structure from the Materials Project or the Crystallography Open Database and relaxing it with the learned potential PET-OMat"}, "ground_state": {"method": "r²SCAN", "program": "dft", "energy_above_hull_meV_per_atom": 35, "magnetic_order": "none"}, "notes_on_the_results": {"notes": ["The remaining notes are on the crystal's structure and ground state.", "Another structure of this formula, one from Alexandria in space group P4_2/mnm, lies 22 meV per atom below the crystal."]}, "run_times": {"this_property": ["HSE06 single point (9 atoms, 36 k-points): 6 s on 16 vCPUs (AMD EPYC).", "HSE06 DFPT permittivity and Born charges with their ground state (9 atoms, 36 k-points, further k-points of its own for the field's response): 16 s on 16 vCPUs (AMD EPYC).", "Together these used 5.9 vCPU-minutes."]}}